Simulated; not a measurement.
{"formula": "NbVO4", "space_group": "I4_1md", "property": "magnetic ground state among collinear orders", "method": {"name": "r²SCAN+U (U = 1 eV on V)", "program": "dft", "known_error": "On oxides and halides with a U in our tests, it told rightly whether a magnet has a net moment or is an antiferromagnet in 158 of 184, missed measured ordered moments by 0.3 μB on average, and gave an order to 10 of 11 that really have none."}, "notes": ["The moments are spins alone, and a site's is that within a sphere whose radius is about 0.4 of its atom's shortest bond.", "In our tests on oxides, the gap in r²SCAN with a U missed measured ones by 0.5 eV on average, and was about as often too wide as too narrow."], "caution": "Some of these results are doubtful; see the notes after them.", "values": {"magnetic_order": "ferromagnetic", "kind_of_order_is_decided_in_this_method": true, "net_moment_μB_per_formula_unit": 2.0, "magnetisation_T": 0.35, "site_moments_μB": {"Nb": 0.04, "V": 1.52}, "list_of_orders": [{"order": "parallel spins", "energy_meV_per_magnetic_atom": 0}, {"order": "spins opposed in 1/4 of the V–V pairs at 3.64 Å and half at 5.58 Å", "energy_meV_per_magnetic_atom": 5.9}, {"order": "spins opposed in half of the V–V pairs at 3.64 Å and half at 5.58 Å", "energy_meV_per_magnetic_atom": 15.7}, {"order": "spins opposed in half of the V–V pairs at 3.64 Å and all at 5.58 Å", "energy_meV_per_magnetic_atom": 18.4}, {"order": "spins opposed in all of the V–V pairs at 3.64 Å and none at 5.58 Å", "energy_meV_per_magnetic_atom": 32}]}, "structure": {"cell": {"a": 6.623, "c": 6.069}, "sites": [["Nb", "4a", 0, 0, 0], ["V", "4a", 0, 0, 0.4876], ["O", "8b", 0, 0.2984, 0.4789], ["O", "8b", 0, 0.3019, 0.99]], "relaxed_in": "r²SCAN+U (U = 1 eV on V)", "starting_structure": "a guess, made by putting other elements into another crystal's structure, and relaxing or resizing it with learned potentials"}, "ground_state": {"method": "r²SCAN+U", "program": "dft", "energy_above_hull_meV_per_atom": 5}, "notes_on_the_results": {"notes": ["By their coarse meshes of k-points, the list's energies can be several meV off.", "The crystal lies 5 meV per atom above another structure of this formula, one from OQMD in space group C2/m.", "This is the lowest state found from seven collinear starts. The list's distances and energies, per V, are from rougher runs with fewer k-points, on the structure relaxed from parallel spins. With the full k-points, and relaxed only where that promised a gain, the best other state lies 6.0 meV per V higher. The list leaves out further states, from +22 up.", "The electrons with a U may settle in several states, and this is the lowest that a search found in this cell."]}}